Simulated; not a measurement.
{"formula": "Nb3Co8Al", "space_group": "P3m1", "property": "magnetic ground state among collinear orders", "method": {"name": "r²SCAN", "program": "dft", "known_error": "On metals of V to Ni other than oxides and halides in our tests, it told rightly whether a magnet has a net moment or is an antiferromagnet in 82 of 96, made strong magnets' net moments 14% too large on average, and gave moments to 13 of 22 that have no magnetic order. Its competing phases and elements may have used any of our builds. Put on one zero, their energies agreed within 0.13 meV per atom in nine of ten, but about one magnetic run in fifty ended in another state."}, "notes": ["The moments are spins alone, and a site's is that within a sphere whose radius is about 0.4 of its atom's shortest bond.", "A label such as Nb1 counts that element's sites, in the structure's order.", "Moments that are too large can reverse the polarisation's sign, as they do in iron.", "r²SCAN puts the magnetic metals Cr, Fe and Co too low in energy beside many of their compounds, so one that has been made can seem unstable, most of all where that element is among its competing phases.", "In our tests r²SCAN made most magnetic metals' net moments too large, a few by over half. A weak moment can be several times too large, and even a large one may not be real."], "caution": "Some of these results are doubtful; see the notes after them.", "structure": {"cell": {"a": 4.763, "c": 7.803}, "sites": [["Nb", "1a", 0, 0, 0], ["Nb", "1a", 0, 0, 0.3756], ["Nb", "1b", "1/3", "2/3", 0.5012], ["Co", "1c", "2/3", "1/3", 0.4352], ["Co", "1c", "2/3", "1/3", 0.9352], ["Co", "3d", 0.4963, 0.5037, 0.184], ["Co", "3d", 0.8363, 0.1637, 0.6891], ["Al", "1b", "1/3", "2/3", 0.878]], "relaxed_in": "r²SCAN", "starting_structure": "a guess, made by putting other elements into another crystal's structure, and relaxing or resizing it with learned potentials"}, "values": {"magnetic_order": "ferromagnetic", "kind_of_order_is_decided_in_this_method": true, "net_moment_μB_per_formula_unit": 13.56, "magnetisation_T": 1.03, "site_moments_μB": {"Nb1": -0.15, "Nb2": 0.38, "Nb3": 0.17, "Co1": 1.77, "Co2": 1.69, "Co3": 1.73, "Co4": 1.79}, "spin_polarisation_at_fermi_level_percent": -38, "list_of_orders": [{"order": "parallel spins", "energy_meV_per_magnetic_atom": 0}, {"order": "spins opposed in all of the Co2–Co3 pairs at 2.40 Å, none of the Co1–Co3 pairs at 2.41 Å and none of the Co1–Co4 pairs at 2.43 Å", "energy_meV_per_magnetic_atom": 14.8}, {"order": "spins opposed in none of the Co2–Co3 pairs at 2.40 Å, all of the Co1–Co3 pairs at 2.41 Å and none of the Co1–Co4 pairs at 2.43 Å", "energy_meV_per_magnetic_atom": 21}]}, "ground_state": {"method": "r²SCAN", "program": "dft", "energy_above_hull_meV_per_atom": 81}, "notes_on_the_results": {"notes": ["By their coarse meshes of k-points, the list's energies can be several meV off.", "The polarisation is averaged over about 0.1 eV, and is negative since it favours the minority spin.", "This is the lowest state found from 21 collinear starts. The list's distances and energies, per Co, are from rougher runs with fewer k-points, on the structure relaxed from parallel spins. With the two compared states relaxed and with the full k-points, the best other state lies 4.6 meV per Co higher. The list leaves out further states, from +30 up."]}}